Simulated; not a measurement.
{"film": "amorphous InGaZnO₄ of low density (5.53 g/cm³)", "defect": "two H in an oxygen vacancy", "series": "Pairs of H in oxygen vacancies in amorphous InGaZnO₄ of low density (5.53 g/cm³), from site to site", "method": "Plane-wave PAW DFT in our DFT code, at the one k-point (¼, ¼, ¼) and at the film's own fixed lattice. r²SCAN found the structures, with the middle of a smooth cutoff at 330 eV in the searches and then at 540 eV. HSE06, DD-PBE0 and HISS are single points at those structures, at 510 eV. DD-PBE0 has 1/ε∞ = 0.292 of exact exchange, by the film's calculated ε∞, and HISS is a double range-separated hybrid. An even number of electrons was relaxed without spin, and then tested for a lower magnetic state in r²SCAN, but in the hybrids only at saddles with a narrow gap. \"HSE06, relaxed\" is no single point, but has each structure converged again in HSE06. At each charge DFT relaxed starting structures about the site, and for a full shell that stayed there a learned potential proposed more. The lowest form at the site was taken, which needn't be the lowest in the cell. Where hops were searched, it then settled, step by step, into any lower minimum that it reaches with its electrons kept, either over less than 0.2 eV or, if that minimum is no hop away, by a way no higher than its lowest hop. Values are for the settled form unless they say otherwise. At charge 0 only forms with both H on metals were searched, and others may lie lower. At +2, which was searched less widely, the pair is H₂, or one H on metal with a hydroxyl near it. A formation energy has the Fermi level at the conduction edge, counts O from ½O₂ and H from ½H₂ at rest, and has Kumagai and Oba's correction for a charge's images. A level (q/q′) is the Fermi level at which those charges tie. Levels are counted from the same method's conduction edge in the perfect cell, with its atoms at rest, so a negative one is in the gap and a positive one in the band. That edge is at Γ, from a 2×2×2 mesh. Electrons that spread over more than a quarter of the atoms are the band's, and give no value. Atoms' shares and charges, lengths and harmonic wavenumbers are r²SCAN's. A free energy adds the ideal gas and three modes for each atom that comes or goes, and no other change in the film's vibrations or edges. To see whether the glass itself had relaxed, each full shell's form was undone, with any missing O put back in the best of up to 25 holes. A form one hop away wasn't, and may include such a gain. It's the end of one of the lowest few hops, and others may end lower. In, Ga and Zn count as bonded to O within 2.65, 2.35 and 2.5 Å, and to H within 2.45, 2.2 and 2.25. A bond to O is broken or made if it passes that by 0.15 Å on both sides. Coordinates are in Å from the O, the vacant site, the H or the middle of two H.", "film's_making": "The film is modelled by 8 cubic, periodic and stoichiometric cells of 168 atoms, with no surface and no hydrogen of their own. A learned potential cooled each from a melt, at 10 K/ps from 1,900 to 700 K, in a swollen box that it then released, which left it less dense, with wider voids. r²SCAN relaxed the cells to zero pressure, though a cube keeps a shear stress of about 1 GPa, and aged them: it put a vacancy (neutral, and +2) or a proton at each O, or a hydride beside each metal atom, relaxed, undid that and relaxed again, and kept any form that was over 0.04 eV lower with no O–O or metal–metal bond. A wider search can still find lower ones. A sputtered or ALD film isn't made so, and its structure may differ.", "known_errors": "At 34 sites r²SCAN's search was repeated with twice the effort and another seed. Of their 60 forms, 49 kept their energy within 0.05 eV. Seven came out lower, by up to 0.4 eV (about 30% of r²SCAN's gap), and four higher, by up to 0.75. Forms in five compositions were relaxed again in cells eight times as large, in r²SCAN at the lower cutoff and with no new search. Some bare vacancies then gave their electrons to the band, and fell by 0.4 to 1.5 eV (30% of r²SCAN's gap or more), so the small cell can hold forms that a film wouldn't. They were all three neutral ones whose filled level lay within 0.3 eV of the conduction edge, three of 13 from there to 0.7, and seven of nine at +1 within 0.6, but none of 13 deeper forms. With electrons kept at the defect, 39 levels moved by 0.05 eV (root mean square; 4% of that gap), and 81 formation energies by 0.06, but 20 others, in which more than five atoms move over 0.5 Å, by 0.18 (15%). At the same structures, 16 r²SCAN levels differed in VASP by 0.04 eV, and 40 formation energies by 0.07 (root mean squares; 3 and 5% of the gap). From each method's conduction edge, 29 levels lay on average 0.57 eV higher in r²SCAN than in the RPA with G₀W₀'s edge, and 0.40 higher in HSE06 (19 and 14% of G₀W₀'s gap). DD-PBE0's and HISS's differed from the RPA's by 2 and 5% of it (root mean squares), though their gaps are 17% wider.", "lab_check": "We found no measured thermodynamic level or formation energy of this defect in an amorphous film, so those and their trends with composition are unchecked. HSE06's gap of amorphous InGaZnO₄ is 21% under measured ones, and DD-PBE0's and HISS's are 8 to 9% over.", "cell": {"atoms": "In24 Ga24 Zn24 O96", "side_Å": 13.19, "film's_density_g/cm³": 5.53}, "site": "cell 8, site 85 (In2Zn), an O that was chosen at random, apart from its cell's others", "that_O_in_the_perfect_film": {"its_metals_(and_how_many_O_each_has)": "Zn at 1.96 Å (4 O), In at 2.05 Å (6 O), In at 2.07 Å (6 O)", "Bader_charge_e": -1.26, "electron's_potential_energy_over_the_mean_at_O_eV": 0.57, "atoms_within_3.5_Å_xyz": "O 0.00 0.00 0.00; Zn 1.91 0.44 0.05; In -0.67 -1.93 -0.07; In -0.76 1.71 -0.90; O 1.37 2.31 -0.33; O 1.11 -2.61 0.98; O -0.13 1.10 -2.81; O -2.62 -1.53 0.91; O -2.17 -1.44 -1.91; O 2.71 0.19 1.85; O -2.06 2.50 1.05"}, "cell's_gap_eV": {"r²SCAN": 1.25, "HSE06": 2.37, "DD-PBE0": 3.49, "HISS": 3.29, "HSE06, relaxed": 2.42}, "calculated_static_permittivity_in_the_correction": 11.0, "charges": [{"charge": "+2", "starting_structures": "31, of which 2 went to another place or bonding", "hydrogen_is": "one H on metal and a hydroxyl", "hydrogen": [{"nearest_O_Å": 2.847, "its_metals": "In at 1.92 Å (5 O), In at 1.95 Å (5 O)", "other_H_Å": 4.078, "Bader_charge_e": -0.44}, {"nearest_O_Å": 1.005, "next_O_Å": 1.7, "between_those_O_Å": 2.69, "nearest_O's_metals": "Ga at 1.94 Å (4 O), Zn at 2.00 Å (4 O), In at 2.34 Å (5 O)", "other_H_Å": 4.078, "Bader_charge_e": 0.62}], "from_the_chosen_site_Å": 1.75, "film's_change": {"furthest_move": "Zn by 0.64 Å", "move_over_0.5_Å": "1 Zn"}, "atoms_within_3.5_Å_xyz": "O -0.12 -1.37 1.47; H -1.69 0.99 0.56; H 1.69 -0.99 -0.56; Zn 1.18 1.73 0.76; O 2.10 0.66 -0.54; In -2.02 -0.93 0.51; O 1.66 -1.98 -0.73; O -1.29 -2.17 -1.11; Ga 0.80 -2.78 0.81; Zn 1.08 -0.72 2.85; O 1.49 1.19 2.54; O 0.09 3.20 0.32; Zn 1.89 0.87 -2.47; O -1.41 2.04 -2.09; In 0.20 -2.14 -2.55; In -2.09 2.70 -0.23", "H's_wavenumbers_cm⁻¹": [2956, 1364, 1148, 1119, 756, 605], "formation_energy_eV": {"r²SCAN": 2.96, "HSE06": 3.24, "DD-PBE0": 4.2, "HISS": 4.25, "HSE06, relaxed": 3.31}, "of_which_the_images'_correction_in_r²SCAN_eV": 0.53, "to_add_for_a_free_energy_eV": {"for its O, against 0.2 bar of O₂": {"100 °C": -0.38}, "for its H, against 0.05 bar of H₂": {"100 °C": 0.72}, "note": "Those two gases can't be in equilibrium together. In H₂, water sets a far lower potential for O, which wasn't calculated."}}, {"charge": "+1", "starting_structures": "2, of which 1 trapped their charge elsewhere in the film and 1 gave electrons to the conduction band", "no_form": "r²SCAN found none here, and the hybrids weren't tried."}, {"charge": "0", "starting_structures": "36", "hydrogen_is": "two H on metals", "hydrogen": [{"nearest_O_Å": 2.59, "its_metals": "In at 1.72 Å (4 O)", "other_H_Å": 2.36, "Bader_charge_e": -0.38}, {"nearest_O_Å": 2.624, "its_metals": "Zn at 1.70 Å (3 O), In at 1.92 Å (5 O)", "other_H_Å": 2.36, "Bader_charge_e": -0.45}], "from_the_chosen_site_Å": 0.2, "film's_change": {"furthest_move": "O by 0.35 Å"}, "atoms_within_3.5_Å_xyz": "H -0.94 0.62 0.37; H 0.94 -0.62 -0.37; In -0.52 -1.80 0.02; In -0.74 1.88 -0.79; Zn 2.15 0.50 0.07; O 1.44 2.30 -0.21; O -0.05 1.23 -2.65; O -2.01 -1.28 -1.74; O -2.45 -1.38 1.03; O 1.11 -2.66 1.26; O 2.74 0.27 1.95; Zn -1.34 -0.05 -3.17; O 0.04 -3.10 -1.61", "H's_wavenumbers_cm⁻¹": [1758, 1471, 883, 682, 558, 515], "formation_energy_eV": {"r²SCAN": 3.8, "HSE06": 3.68, "DD-PBE0": 3.69, "HISS": 3.89, "HSE06, relaxed": 3.66}, "to_add_for_a_free_energy_eV": {"for its O, against 0.2 bar of O₂": {"100 °C": -0.38}, "for its H, against 0.05 bar of H₂": {"100 °C": 0.59, "250 °C": 0.83}, "note": "Those two gases can't be in equilibrium together. In H₂, water sets a far lower potential for O, which wasn't calculated."}}], "level_(+2/0)_from_the_conduction_edge_eV": {"r²SCAN": 0.42, "HSE06": 0.22, "DD-PBE0": -0.25, "HISS": -0.18, "HSE06, relaxed": 0.18}, "stable_charge_at_the_conduction_edge,_before_any_hop": {"r²SCAN": "+2", "HSE06": "+2", "DD-PBE0": "0", "HISS": "0", "HSE06, relaxed": "+2"}, "those_methods_agree_on_it": false, "formation_energy_of_this_site's_vacancy_with_no_H,_before_any_settling_elsewhere,_by_charge_eV": {"+2": {"r²SCAN": 3.9, "HSE06": 4.18, "DD-PBE0": 5.18, "HISS": 5.28, "HSE06, relaxed": 4.23}, "0": {"r²SCAN": 3.45, "HSE06": 3.21, "DD-PBE0": 3.3, "HISS": 3.64, "HSE06, relaxed": 3.21}}, "energy_of_filling_it_from_H₂,_for_each_H,_with_electrons_at_the_conduction_edge_eV": {"from charge 0 to 0": {"r²SCAN": 0.17, "HSE06": 0.23, "DD-PBE0": 0.2, "HISS": 0.12, "HSE06, relaxed": 0.23}, "from charge +2 to 0": {"r²SCAN": -0.05, "HSE06": -0.25, "DD-PBE0": -0.74, "HISS": -0.7, "HSE06, relaxed": -0.28}}, "note_on_the_runs": "A run of rough relaxations has up to four, with the time of all and the steps of the longest.", "run_times": ["rough r²SCAN relaxations of a search, in our DFT code, 22 runs (168 to 169 atoms): 42 to 527 s each on 8 vCPUs (AMD EPYC).", "relaxations with a learned potential, and not DFT, 2 runs (169 atoms): 3 to 4 s each on one shared H100.", "r²SCAN relaxation and single point, in our DFT code, 3 runs (168 to 169 atoms): 211 to 232 s each on 8 vCPUs (AMD EPYC).", "single points in HSE06, DD-PBE0, HISS, with the search for lower states, in our DFT code, 3 runs (168 to 169 atoms): 42 to 68 s each on one H200.", "HSE06 relaxation and single point, in our DFT code, 3 runs (168 to 169 atoms): 24 to 33 s each on one H200.", "r²SCAN force constants by finite differences, in our DFT code, 3 runs (168 to 169 atoms): 240 to 630 s each on 8 vCPUs (AMD EPYC).", "the molecule O₂ in each method, in our DFT code (2 atoms): 229 s on 8 vCPUs (AMD EPYC).", "the molecule H₂ in each method, in our DFT code (2 atoms): 53 s on one H200.", "single points in r²SCAN, HSE06, DD-PBE0, HISS, with the search for lower states, in our DFT code (168 atoms): 132 s on one H200.", "single points in HSE06, with the search for lower states, in our DFT code (168 atoms): 52 s on one H200."]}